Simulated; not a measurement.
{"formula": "Ta2PdGa3", "space_group": "P6_3/mmc", "property": "electric field gradients and quadrupole couplings", "method": {"name": "r²SCAN", "program": "our DFT code", "known_error": "In our tests on 74 crystals, 83 quadrupole couplings of various elements lay typically 10% from the measured ones, and within 25% four times in five, though small ones can be far off."}, "notes": ["The gradients are for atoms at rest. Vzz is the tensor's principal value of largest size. A coupling is the size of eQVzz/h, for the isotope's tabulated quadrupole moment Q (Stone, IAEA, INDC(NDS)-0833, 2021).", "Spin–orbit coupling is left out, which can move the gradients at and beside Ta. In our tests it moved some heavy elements' by next to nothing, and Bi's in Bi₂Se₃ by over half.", "The gradient at Pd is what is left of large parts that cancel. In our repeats of gradients over 0.3 × 10²¹ V/m² that passed our other checks, our DFT code's and VASP's sizes differed by over a quarter at 3 of 36 sites of Pd and 12 of 55 of Pt."], "caution": "Some of these results are doubtful; see the notes after them.", "values": {"sites": {"Ta": {"Vzz_1e21_V_per_m2": -8.61, "asymmetry": 0.0, "isotope": "181Ta", "quadrupole_coupling_size_MHz": 660, "highest_NQR_line_MHz": 141}, "Pd": {"Vzz_1e21_V_per_m2": 4.82, "asymmetry": 0.0, "isotope": "105Pd", "quadrupole_coupling_size_MHz": 77.0, "highest_NQR_line_MHz": 23.1}, "Ga": {"Vzz_1e21_V_per_m2": -4.84, "asymmetry": 0.83, "Vzz_axis": "along c", "isotope": "69Ga", "quadrupole_coupling_size_MHz": 20.0, "highest_NQR_line_MHz": 11.1}}}, "structure": {"cell": {"a": 5.141, "c": 7.993}, "sites": [["Ta", "4f", "1/3", "2/3", 0.0706], ["Pd", "2a", 0, 0, 0], ["Ga", "6h", 0.8274, 0.6548, 0.25]], "relaxed_in": "r²SCAN", "starting_structure": "a calculated one from the Alexandria database"}, "ground_state": {"method": "r²SCAN", "program": "our DFT code", "energy_above_hull_meV_per_atom": 42, "magnetic_order": "none"}, "notes_on_the_results": {"notes": ["By Löwdin's projections, Ga's p orbital along the axis of Vzz holds 0.94 electrons, and the two across it 0.76 each on average. These counts move charge from anions to cations, so they compare only between sites with like neighbours, and to about 0.03 electron. In our tests an imbalance of under 0.2 electron followed the gradient poorly.", "At Ta and Pd, a coarser mesh of k-points may change the gradient by up to a quarter, or by 0.04 × 10²¹ V/m² where it is small.", "Where the asymmetry is near 1, Vzz's sign and axis say little."]}, "run_times": {"this_property": ["Our DFT code, r²SCAN single point with electric field gradients (12 atoms, 1,176 k-points): 13 s on 16 vCPUs (Intel Xeon).", "Our DFT code, r²SCAN single point with electric field gradients (12 atoms, 700 k-points): 14 s on 4 vCPUs (Intel Xeon).", "Our DFT code, r²SCAN single point (12 atoms, 700 k-points): 33 s on 4 vCPUs (Intel Xeon).", "Together these used 6.6 vCPU-minutes."]}}